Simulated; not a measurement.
{"formula": "Fe4Rh5Cu", "space_group": "P4/mmm", "property": "relaxed structure and formation energy", "method": {"name": "r²SCAN", "program": "dft", "known_error": "On magnetic metals in our tests, it missed measured formation enthalpies by 0.08 eV per atom and volumes by 2% on average. Its competing phases and elements may have used any of our builds. Put on one zero, their energies agreed within 0.13 meV per atom in nine of ten, but about one magnetic run in fifty ended in another state."}, "notes": ["A learned potential took the relaxation's first steps, and DFT finished it. No distortion of lower symmetry was looked for, except any that an order of spins or orbitals brings, so the crystal may be unstable against one.", "The hull is built from a list of measured and predicted phases of these elements, in the same method. Most of those were relaxed by a learned potential and then loosely by DFT, which in a few left the potential's cell as it was.", "In our tests the cohesive energies of 22 transition metals missed by 0.4 eV per atom on average, and a compound carries its elements' errors in proportion.", "The states at the Fermi level are averaged over about 0.1 eV.", "A label such as Fe1 counts that element's sites, in the structure's order.", "The formation energy is relative to ferromagnetic bcc Fe, fcc Rh and fcc Cu.", "Our list of phases has no other structure of this formula, so none was compared.", "r²SCAN puts the magnetic metals Cr, Fe and Co too low in energy beside many of their compounds, so one that has been made can seem unstable, most of all where that element is among its competing phases. In our tests, the formation energies of CoSb, Co₂P, Zr₂Co, HfCo₂, FeGe, FeSi and Cr₃Si lay about 0.1 to 0.2 eV per atom above measured ones, but those of Pt's alloys with Cr or Fe (CrPt₃, FePt, FePt₃ and Fe₃Pt) lay about as far below.", "The calculation leaves out spin–orbit coupling, which is strong on Rh, and can change or remove the moments, and with them the order and any gap.", "r²SCAN can give a metal moments that are too large, or that the real one lacks, and can choose the wrong order."], "structure": {"cell": {"a": 3.003, "c": 14.717}, "sites": [["Fe", "2g", 0, 0, 0.1024], ["Fe", "2g", 0, 0, 0.3078], ["Rh", "1c", 0.5, 0.5, 0], ["Rh", "2h", 0.5, 0.5, 0.2017], ["Rh", "2h", 0.5, 0.5, 0.4002], ["Cu", "1b", 0, 0, 0.5]], "relaxed_in": "r²SCAN", "before_relaxation": {"source": "a calculated one from the Alexandria database", "space_group": "P4/mmm", "cell": {"a": 3.025, "c": 14.892}, "sites": [["Fe", "2g", 0, 0, 0.1017], ["Fe", "2g", 0, 0, 0.3062], ["Rh", "1c", 0.5, 0.5, 0], ["Rh", "2h", 0.5, 0.5, 0.2015], ["Rh", "2h", 0.5, 0.5, 0.3995], ["Cu", "1b", 0, 0, 0.5]]}}, "values": {"formation_energy_eV_per_atom": -0.21, "energy_above_hull_meV_per_atom": 9, "cohesive_energy_eV_per_atom": 5.19, "band_gap_eV": 0.0, "states_at_fermi_level_per_eV_per_atom": 0.38, "unenhanced_sommerfeld_coefficient_mJ_per_K2_per_mol_of_atoms": 0.89, "density_g_per_cm3": 10.03, "volume_Å3_per_atom": 13.27, "magnetic_order": "ferromagnetic", "kind_of_order_is_decided_in_this_method": true, "net_moment_μB_per_formula_unit": 18.4, "dimensions_of_bonding": 3, "is_polar": false, "nearest_neighbours_Å": {"Fe–Rh": 2.52, "Rh–Cu": 2.58}, "neighbours": {"Fe1": "8 Rh (4 at 2.58 and 4 at 2.60 Å) and 6 Fe (4 at 3.00 and 2 at 3.02 Å)", "Fe2": "8 Rh (4 at 2.52 and 4 at 2.64 Å), 1 Cu at 2.83 Å and 5 Fe (4 at 3.00 and 1 at 3.02 Å)", "Rh1": "8 Fe at 2.60 Å and 6 Rh (2 at 2.97 and 4 at 3.00 Å)", "Rh2": "8 Fe (4 at 2.58 and 4 at 2.64 Å) and 6 Rh (1 at 2.92, 1 at 2.97 and 4 at 3.00 Å)", "Rh3": "4 Fe at 2.52 Å, 4 Cu at 2.58 Å and 6 Rh (1 at 2.92, 1 at 2.94 and 4 at 3.00 Å)", "Cu": "8 Rh at 2.58 Å, 2 Fe at 2.83 Å and 4 Cu at 3.00 Å"}, "lowest_mixture_of_other_formulas": [{"formula": "Fe5Rh6Cu", "space_group": "Cmmm", "share_of_atoms": 0.6, "formation_energy_eV_per_atom": -0.228, "structure_is_from": "Alexandria"}, {"formula": "Fe3Rh4Cu", "space_group": "R-3m", "share_of_atoms": 0.4, "formation_energy_eV_per_atom": -0.207, "structure_is_by_analogy": true}], "energy_above_that_mixture_meV_per_atom": 9}, "notes_on_the_results": {"notes": ["The relaxed crystal is itself among the listed phases, one from Alexandria."]}, "run_times": {"relaxation_and_ground_state": ["The learned potential PET-OMat, first guess at the structure, which DFT may not use (10 atoms): 14 s on 4 vCPUs (AMD EPYC).", "r²SCAN single point, 11 runs (10 atoms): from 10 s (64 k-points, spin-polarised) to 41 s (676 k-points, spin-polarised) on 4 vCPUs (AMD EPYC), summing to 4.3 min.", "r²SCAN single point, 22 runs (spin-polarised): from 11 s (20 atoms, 200 k-points, light settings) to 63 s (40 atoms, 128 k-points, light settings) on 16 vCPUs, summing to 7.3 min.", "r²SCAN relaxation, 3 runs (spin-polarised): from 14 s (10 atoms, 288 k-points, 5 steps) to 54 s (20 atoms, 140 k-points, 8 steps) on 16 vCPUs (AMD EPYC), summing to 94 s.", "r²SCAN single point with band energies (10 atoms, 676 k-points, bands at 169 k-points, spin-polarised): 25 s on 16 vCPUs (AMD EPYC).", "Together these used 2.8 vCPU-hours."]}}